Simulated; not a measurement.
{"formula": "Cd3ZnSe4", "space_group": "P-43m", "property": "self-trapping of a carrier as a small polaron", "of": {"carrier": "hole"}, "method": {"name": "r²SCAN+rVV10 supercell at one k-point, searched from several distortions in PBEsol, with the carrier's self-interaction avoided by taking its energy from an orbital of the distorted, neutral cell and its forces from a run with a twentieth of it", "program": "VASP 6.6.1, with our DFT code for the permittivities", "known_error": "In 34 cases in oxides and halides, of which only three were free holes, it agreed with measurement on whether a carrier traps itself."}, "notes": ["The remaining notes are on the crystal's structure and ground state.", "The gap in r²SCAN+rVV10 is typically 20 to 30% too narrow, by our tests."], "caution": "Some of these results are doubtful; see the notes after them.", "structure": {"cell": {"a": 5.984}, "sites": [["Cd", "3c", 0, 0.5, 0.5], ["Zn", "1a", 0, 0, 0], ["Se", "4e", 0.2376, 0.2376, 0.2376]], "relaxed_in": "r²SCAN+rVV10", "starting_structure": "a calculated one from the Materials Project"}, "values": {"trapping_energy_eV": 0.0}, "ground_state": {"method": "r²SCAN+rVV10", "program": "our DFT code", "energy_above_hull_meV_per_atom": 9, "magnetic_order": "none"}, "notes_on_the_results": {"notes": ["The supercell has 48 atoms, and its images lie 10.4 Å apart. In that cell, at one mean-value k-point, away from Γ, VASP relaxed three starting distortions with PBEsol, in which none bound the hole, and then the likeliest of them with r²SCAN+rVV10. In r²SCAN+rVV10, at that k-point, the undistorted cell's highest filled orbital is 81% on Se and 16% on Cd, counting only what lies within spheres about the atoms.", "No self-trapped hole was found. From the likeliest starting structure it spread too far to count as localised in both functionals, even when the forces that it exerts on the atoms were artificially increased. So the trapping energy is given as 0. A large polaron, wider than the cell, isn't ruled out.", "A starting distortion around a single atom was calculated for Se, and for no other element. The valence-band top is mixed with Cd's 4d levels, which r²SCAN+rVV10 puts too high. That favours a free hole, so a hole that would trap itself may have been missed."]}, "run_times": {"this_property": ["Our DFT code, r²SCAN single point, 2 runs (8 atoms): 8 s (54 k-points) and 8 s (256 k-points) on 4 vCPUs (AMD EPYC).", "Our DFT code, r²SCAN single point with band energies, 2 runs (8 atoms, 54 k-points): 7 s (bands at 2 k-points) and 9 s (bands at 19 k-points) on 4 vCPUs (AMD EPYC).", "Our DFT code, r²SCAN DFPT Γ-point phonons, permittivity and Born charges with their ground state (8 atoms, 108 k-points, 500-point k-mesh for the density and further k-points of its own for the field's response): 44 s on 16 vCPUs (AMD EPYC).", "pydefect, finite-size charge corrections, 2 runs: 3 s each on 4 vCPUs (AMD EPYC)."]}}